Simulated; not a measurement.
{"formula": "Cu2MgF6", "space_group": "Pnnm", "property": "orbital make-up of the electronic states", "method": {"name": "r²SCAN+U (U = 3 eV on Cu), with Löwdin's projections of the states", "program": "our DFT code", "known_error": "In our tests on eleven compounds of Cr to Ni, VASP's U, which acts on other orbitals than our DFT code's, gave the d states 1 to 9 points more of the valence edge, in one made the lowest empty state another band's, and moved the d states' centre up by up to 0.4 eV and the anion's p down by up to 0.6 in the five where those were compared, while another choice of orbitals often changes a share by 10 to 60% of itself."}, "notes": ["Our DFT code projects the states on free atoms' orbitals, made orthogonal by Löwdin's method, and our own script averages over energy, so counts and shares are approximate.", "A shell's centre is the mean energy of the middle 80% of its filled states, over all its element's atoms, and its marks are the means around their 10% and 90% points. Its count includes its share of the bonds, so a formally empty shell has one too.", "What a shell has below the lowest energy that is counted, as in the 2s bands of N, O and F, is left out, so its count can be short.", "Energies are from the valence-band top, and states are counted down to −12 eV. A shell may have gaps between its marks, so its centre is a mean and needn't be a level. Weight in a distant band can pull a mark far out, and the centre too.", "The U lowers the filled states of the shell that it acts on and raises the empty ones, so these figures depend on its size.", "The shares of the highest filled and the lowest empty state are means over any states that are degenerate with them. Those within 0.3 eV can differ, since a flatter band nearby can outweigh that state.", "The rest of the states lies in shells that aren't named, such as most elements' outer s, or in no orbital, as between the atoms. Most metals' empty p shells aren't projected on, so their neighbours' counts and shares take in part of that weight.", "The remaining notes are on the crystal's structure and ground state.", "In our tests on five chlorides and bromides, the gap in r²SCAN with a U was up to 1.5 eV too narrow. We have tested no fluoride, whose gap may be several eV too narrow.", "r²SCAN+U can choose the wrong magnetic order, or give one to a crystal that really has none."], "caution": "The crystal's structure or ground state is in some doubt; see the notes after the results.", "structure": {"cell": {"a": 4.575, "b": 5.538, "c": 8.388}, "sites": [["Cu", "4e", 0, 0, 0.1809], ["Mg", "2c", 0, 0.5, 0], ["F", "4g", 0.1873, 0.1678, 0], ["F", "8h", 0.25, 0.1418, 0.3338]], "relaxed_in": "r²SCAN+U (U = 3 eV on Cu)", "starting_structure": "a calculated one from the Alexandria database"}, "values": {"filled_shells": {"Cu 3d": {"electrons_per_atom": 9.1, "centre_eV": -2.72, "lower_mark_eV": -5.2, "upper_mark_eV": -0.7}, "F 2p": {"electrons_per_atom": 5.8, "centre_eV": -2.94, "lower_mark_eV": -5.0, "upper_mark_eV": -1.1}}, "shares_within_0.3_eV_of_the_valence_band_top_percent": {"Cu 3d": 59, "F 2p": 38, "the rest": 2}, "shares_within_0.3_eV_of_the_conduction_band_bottom_percent": {"Cu 3d": 79, "F 2p": 18, "the rest": 3}, "shares_of_the_highest_filled_state_percent": {"Cu 3d": 58, "F 2p": 39, "the rest": 3}, "shares_of_the_lowest_empty_state_percent": {"Cu 3d": 80, "F 2p": 17, "the rest": 3}}, "ground_state": {"method": "r²SCAN+U", "program": "our DFT code", "energy_above_hull_meV_per_atom": 46, "magnetic_order": "antiferromagnetic"}, "notes_on_the_results": {"notes": ["The remaining notes are on the crystal's structure and ground state.", "The electrons with a U may settle in several states, and this is the lowest that a search found in this cell."]}, "run_times": {"this_property": ["Our DFT code, r²SCAN+U single point with density of states (18 atoms, 90 k-points, 840-point k-mesh for the density of states, spin-polarised): 2.0 min on 16 vCPUs (AMD EPYC)."]}}